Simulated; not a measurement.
{"formula": "CrIr2Zn", "space_group": "P4/mmm", "property": "magnetic moments under pressure", "method": {"name": "r²SCAN, from cells of slightly less and more volume with the shape and atoms relaxed, at 0 K", "program": "dft", "known_error": "In our tests of r²SCAN on three strongly magnetic metals, the net moment's fall with pressure was within 12% of the measured one in two of them, but three times too small in YFe₂, and in 29 crystals whose d ln m/d ln V was 1 or more, another meta-GGA found no magnetic order in half, and typically differed by a factor of two in the rest."}, "notes": ["The values leave out spin–orbit coupling.", "The remaining notes are on the crystal's structure and ground state.", "r²SCAN puts the magnetic metals Cr, Fe and Co too low in energy beside many of their compounds, so one that has been made can seem unstable, most of all where that element is among its competing phases.", "r²SCAN can give a metal moments that are too large, or that the real one lacks, and can choose the wrong order."], "structure": {"cell": {"a": 2.769, "c": 7.091}, "sites": [["Cr", "1a", 0, 0, 0], ["Ir", "2h", 0.5, 0.5, 0.245], ["Zn", "1b", 0, 0, 0.5]], "relaxed_in": "r²SCAN", "starting_structure": "a calculated one from the Alexandria database"}, "values": {"log_moment_slope_with_log_volume": 1.54, "hydrostatic_bulk_modulus_GPa": 232}, "ground_state": {"method": "r²SCAN", "program": "dft", "energy_above_hull_meV_per_atom": 20, "magnetic_order": "antiferromagnetic"}, "notes_on_the_results": {"notes": ["With 2% less and more volume (steps of 0.02 in ln V), and the shape and atoms relaxed, in the same magnetic order, the pressure changes by +4.87 and −4.41 GPa, which is a bulk modulus of 232 GPa. Each 1% of volume changes a by 0.28% and c by 0.44%.", "The integral of the spin density's size, which is 0.73 μB per atom, changes by −3.16% when squeezed and by +2.99% when stretched, so d ln m/d ln V is 1.54.", "The remaining notes are on the crystal's structure and ground state.", "The crystal lies 20 meV per atom above another structure of this formula, one built by analogy with a form of MnIr₂Zn, in space group Fm-3m."]}, "run_times": {"this_property": ["r²SCAN relaxation in a fixed cell, 5 runs (8 atoms, 800 k-points, spin-polarised): from 9 s (1 step) to 15 s (3 steps) on 16 vCPUs, summing to 60 s."]}}